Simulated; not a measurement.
{"material": "Pd(001) on C-ended WC(0001) (tungsten carbide structure)", "family": "metal films on conducting carbides and nitrides", "design": {"metal": "Pd(001)", "substrate": "WC(0001):C"}, "interface": "Pd(001) on C-ended WC(0001) (tungsten carbide structure)", "metal_structure": "fcc", "model": "A clean film on a clean face, at 0 K. It is strained to a common cell with at least six of its atoms to a layer, and never to a smaller one or a multiple of that, even where the two lattices match, so it usually meets the face at many different sites. The work of adhesion is the work to part them, or twice the metal's surface energy if that is less. The contact angle follows from it by the Young–Dupré equation.", "method": "r²SCAN+rVV10 with PAW at 450 eV, in the DFT code. The learned potential PET-MAD searched for the face's reconstruction and the film's placing, and DFT relaxed the lowest that it found, with the ceramic's lower half held and the film's outer layers rigid. There is no dipole correction. Each material's crystal and surface energy, and an insulator's band edges, were calculated once beforehand, and aren't among this design's timed runs.", "check_against_measurements": {"summary": "The work of adhesion was compared with published wetting, mostly read at second hand (Samsonov 1980, Xiao 1996, Nicholas 1998, Frage 2002, and others). Nearly all is of liquid drops, whose works were divided by 0.78, the median ratio of the liquids' measured tensions to the calculated surface energies. Only six pairs on these crystals were scored, too few for a verdict. Changes between Ag, Cu, Co and Ni on TiN were 0.89 J/m² off, against 1.68 for predicting none. The one change of substrate was 2.7 J/m² off, against a single doubtful angle for Co on ZrN, so the least change is supported only for a change of metal. On TiN and TiC, Ag, Cu, Co and Sn came out 0.5 to 1.2 J/m² too high. Pairs that reacted in the laboratory or were disputed were left out, though some are allowed here, such as Co on TiC. The angle was not scored, and the height is unchecked. Those six are all on the rock salt structure. Two that were found later, Cu on Mo₂C and Ag on Ti₂SnC, were missed by 0.1 and 0.2 J/m². The second was calculated to wet fully, so its value is just twice silver's surface energy. The other structures are unchecked, as are films of Sb, Bi and compounds.", "properties": {"work of adhesion": {"bar": "missed, with an error in a change of 1.30 J/m² where at most 0.45 was allowed, on 4 independent changes where 8 were needed", "least_change_taken_as_resolved": "1.5 J/m²"}}}, "caution": "Some of these results are doubtful; see the notes after them.", "work_of_adhesion_J_per_m2": 4.2, "work_to_part_J_per_m2": 4.98, "work_to_part_before_sides_relax_J_per_m2": 6.55, "work_to_part_by_PET_MAD_J_per_m2": 5.21, "contact_angle_degrees": 0, "metal_surface_energy_J_per_m2": 2.1, "ceramic_surface_energy_mean_of_both_faces_J_per_m2": 5.39, "first_layer_above_highest_ceramic_atom_angstrom": 1.38, "first_layer_to_nearest_ceramic_atom": {"Pd–W": {"least_angstrom": 2.67, "mean_angstrom": 2.71}, "Pd–C": {"least_angstrom": 2.12, "mean_angstrom": 2.15}}, "area_angstrom2": 87.8, "film_principal_strains": [0.0172, -0.0501], "angle_as_laid_between_film_shortest_in_plane_bond_and_face_shortest_repeat_degrees": 13.9, "k_mesh": [3, 3, 1], "structure_relaxed_by_PET_MAD": {"cell_angstrom": [[-8.72, 0.0, 0.0], [2.907, -10.069, 0.0], [0.0, 0.0, 25.692]], "elements": ["W", "W", "W", "W", "W", "W", "W", "W", "W", "W", "W", "W", "C", "C", "C", "C", "C", "C", "C", "C", "C", "C", "C", "C", "W", "W", "W", "W", "W", "W", "W", "W", "W", "W", "W", "W", "C", "C", "C", "C", "C", "C", "C", "C", "C", "C", "C", "C", "W", "W", "W", "W", "W", "W", "W", "W", "W", "W", "W", "W", "C", "C", "C", "C", "C", "C", "C", "C", "C", "C", "C", "C", "Pd", "Pd", "Pd", "Pd", "Pd", "Pd", "Pd", "Pd", "Pd", "Pd", "Pd", "Pd", "Pd", "Pd", "Pd", "Pd", "Pd", "Pd", "Pd", "Pd", "Pd", "Pd", "Pd", "Pd", "Pd", "Pd", "Pd", "Pd", "Pd", "Pd", "Pd", "Pd", "Pd", "Pd", "Pd", "Pd", "Pd", "Pd", "Pd", "Pd", "Pd", "Pd", "Pd", "Pd", "Pd", "Pd", "Pd", "Pd"], "positions_angstrom": [[-4.36, -7.552, 5.5], [-5.814, -5.035, 5.5], [-7.267, -2.518, 5.5], [-1.454, -7.552, 5.5], [-2.907, -5.035, 5.5], [-4.36, -2.518, 5.5], [-5.814, -0.0, 5.5], [1.453, -7.552, 5.5], [-0.0, -5.035, 5.5], [-1.454, -2.518, 5.5], [-2.907, -0.0, 5.5], [-0.0, -0.0, 5.5], [-4.36, -5.874, 6.859], [-5.814, -3.357, 6.859], [-7.267, -0.839, 6.859], [-1.454, -5.874, 6.859], [-2.907, -3.357, 6.859], [-4.36, -0.839, 6.859], [-2.907, -8.391, 6.859], [1.453, -5.874, 6.859], [-0.0, -3.357, 6.859], [-1.454, -0.839, 6.859], [-0.0, -8.391, 6.859], [-5.814, -8.391, 6.859], [-4.36, -7.552, 8.296], [-5.813, -5.034, 8.296], [-7.267, -2.517, 8.296], [-1.453, -7.552, 8.296], [-2.907, -5.034, 8.296], [-4.36, -2.517, 8.296], [-5.813, 0.0, 8.296], [1.453, -7.552, 8.296], [0.0, -5.034, 8.296], [-1.453, -2.517, 8.296], [-2.907, 0.0, 8.296], [0.0, 0.0, 8.296], [-4.365, -5.868, 9.701], [-5.813, -3.354, 9.707], [-7.263, -0.84, 9.702], [-1.454, -5.871, 9.7], [-2.905, -3.355, 9.701], [-4.356, -0.84, 9.698], [-2.908, -8.389, 9.695], [1.451, -5.871, 9.705], [0.004, -3.357, 9.706], [-1.447, -0.842, 9.699], [0.002, -8.391, 9.696], [-5.814, -8.39, 9.698], [-4.367, -7.547, 11.149], [-5.823, -5.028, 11.181], [-7.263, -2.515, 11.184], [-1.456, -7.552, 11.144], [-2.911, -5.032, 11.158], [-4.356, -2.516, 11.163], [-5.807, 0.001, 11.153], [1.451, -7.552, 11.158], [-0.004, -5.035, 11.18], [-1.445, -2.521, 11.17], [-2.896, -0.004, 11.151], [0.01, -0.002, 11.159], [-4.381, -5.857, 12.48], [-5.81, -3.34, 12.507], [-7.243, -0.831, 12.493], [-1.468, -5.878, 12.486], [-2.896, -3.352, 12.492], [-4.337, -0.83, 12.481], [-2.918, -8.38, 12.465], [1.437, -5.876, 12.502], [0.01, -3.358, 12.502], [-1.419, -0.85, 12.48], [0.002, -8.405, 12.474], [-5.816, -8.392, 12.481], [-10.164, -12.556, 13.88], [-8.609, -10.12, 13.86], [-14.45, -10.031, 13.889], [-8.802, -15.123, 13.869], [-7.219, -12.646, 13.916], [-13.054, -12.535, 13.952], [-7.3, -17.657, 13.838], [-5.878, -15.168, 13.941], [-11.717, -15.066, 13.949], [-11.564, -9.994, 13.87], [-4.395, -17.634, 13.873], [-10.232, -17.547, 13.856], [-11.958, -10.917, 16.227], [-9.467, -9.673, 16.21], [-6.675, -8.971, 16.174], [-11.113, -13.381, 16.204], [-8.619, -12.164, 16.155], [-5.931, -11.504, 16.159], [-10.243, -15.86, 16.155], [-7.686, -14.646, 16.186], [-5.042, -13.96, 16.201], [-9.592, -18.423, 16.198], [-6.988, -17.174, 16.296], [-4.266, -16.449, 16.216], [-10.189, -11.49, 18.246], [-7.525, -10.651, 18.246], [-13.58, -9.812, 18.246], [-9.462, -14.008, 18.246], [-6.798, -13.168, 18.246], [-12.854, -12.329, 18.246], [-8.736, -16.525, 18.246], [-6.071, -15.686, 18.246], [-12.127, -14.847, 18.246], [-10.916, -8.973, 18.246], [-5.345, -18.203, 18.246], [-11.4, -17.364, 18.246], [-11.885, -10.651, 20.192], [-9.22, -9.812, 20.192], [-6.556, -8.973, 20.192], [-11.158, -13.168, 20.192], [-8.494, -12.329, 20.192], [-5.829, -11.49, 20.192], [-10.431, -15.686, 20.192], [-7.767, -14.847, 20.192], [-5.102, -14.008, 20.192], [-9.705, -18.203, 20.192], [-7.04, -17.364, 20.192], [-4.376, -16.525, 20.192]]}, "structure_relaxed_by_DFT": {"cell_angstrom": [[-8.72, 0.0, 0.0], [2.907, -10.069, 0.0], [0.0, 0.0, 25.692]], "elements": ["W", "W", "W", "W", "W", "W", "W", "W", "W", "W", "W", "W", "C", "C", "C", "C", "C", "C", "C", "C", "C", "C", "C", "C", "W", "W", "W", "W", "W", "W", "W", "W", "W", "W", "W", "W", "C", "C", "C", "C", "C", "C", "C", "C", "C", "C", "C", "C", "W", "W", "W", "W", "W", "W", "W", "W", "W", "W", "W", "W", "C", "C", "C", "C", "C", "C", "C", "C", "C", "C", "C", "C", "Pd", "Pd", "Pd", "Pd", "Pd", "Pd", "Pd", "Pd", "Pd", "Pd", "Pd", "Pd", "Pd", "Pd", "Pd", "Pd", "Pd", "Pd", "Pd", "Pd", "Pd", "Pd", "Pd", "Pd", "Pd", "Pd", "Pd", "Pd", "Pd", "Pd", "Pd", "Pd", "Pd", "Pd", "Pd", "Pd", "Pd", "Pd", "Pd", "Pd", "Pd", "Pd", "Pd", "Pd", "Pd", "Pd", "Pd", "Pd"], "positions_angstrom": [[-4.36, -7.552, 5.5], [-5.814, -5.035, 5.5], [-7.267, -2.518, 5.5], [-1.454, -7.552, 5.5], [-2.907, -5.035, 5.5], [-4.36, -2.518, 5.5], [-5.814, -0.0, 5.5], [1.453, -7.552, 5.5], [-0.0, -5.035, 5.5], [-1.454, -2.518, 5.5], [-2.907, -0.0, 5.5], [-0.0, -0.0, 5.5], [-4.36, -5.874, 6.859], [-5.814, -3.357, 6.859], [-7.267, -0.839, 6.859], [-1.454, -5.874, 6.859], [-2.907, -3.357, 6.859], [-4.36, -0.839, 6.859], [-2.907, -8.391, 6.859], [1.453, -5.874, 6.859], [-0.0, -3.357, 6.859], [-1.454, -0.839, 6.859], [-0.0, -8.391, 6.859], [-5.814, -8.391, 6.859], [-4.36, -7.552, 8.296], [-5.813, -5.034, 8.296], [-7.267, -2.517, 8.296], [-1.453, -7.552, 8.296], [-2.907, -5.034, 8.296], [-4.36, -2.517, 8.296], [-5.813, 0.0, 8.296], [1.453, -7.552, 8.296], [0.0, -5.034, 8.296], [-1.453, -2.517, 8.296], [-2.907, 0.0, 8.296], [0.0, 0.0, 8.296], [-4.365, -5.869, 9.693], [-5.815, -3.356, 9.694], [-7.265, -0.842, 9.688], [-1.454, -5.87, 9.689], [-2.906, -3.357, 9.69], [-4.358, -0.843, 9.687], [-2.909, -8.391, 9.685], [1.452, -5.871, 9.693], [0.003, -3.358, 9.691], [-1.446, -0.843, 9.686], [0.002, -8.392, 9.685], [-5.814, -8.391, 9.687], [-4.361, -7.546, 11.136], [-5.822, -5.031, 11.167], [-7.265, -2.517, 11.171], [-1.453, -7.553, 11.126], [-2.914, -5.038, 11.145], [-4.361, -2.522, 11.15], [-5.806, -0.001, 11.139], [1.454, -7.547, 11.142], [-0.005, -5.036, 11.166], [-1.448, -2.523, 11.16], [-2.897, -0.005, 11.135], [0.009, 0.002, 11.148], [-4.385, -5.872, 12.463], [-5.82, -3.35, 12.474], [-7.252, -0.836, 12.452], [-1.469, -5.886, 12.452], [-2.904, -3.36, 12.454], [-4.339, -0.839, 12.439], [-2.91, -8.391, 12.431], [1.435, -5.879, 12.474], [0.001, -3.364, 12.461], [-1.431, -0.85, 12.437], [0.004, -8.408, 12.432], [-5.815, -8.391, 12.448], [-10.143, -12.571, 13.849], [-8.627, -10.119, 13.824], [-14.46, -10.045, 13.856], [-8.798, -15.13, 13.839], [-7.213, -12.649, 13.881], [-13.05, -12.536, 13.918], [-7.296, -17.669, 13.798], [-5.885, -15.181, 13.903], [-11.724, -15.07, 13.908], [-11.568, -10.012, 13.832], [-4.385, -17.656, 13.838], [-10.224, -17.568, 13.828], [-11.965, -10.837, 16.206], [-9.406, -9.725, 16.204], [-6.67, -8.983, 16.132], [-11.164, -13.314, 16.158], [-8.603, -12.221, 16.121], [-5.912, -11.514, 16.111], [-10.308, -15.8, 16.121], [-7.694, -14.693, 16.142], [-5.065, -13.978, 16.153], [-9.662, -18.362, 16.194], [-7.023, -17.23, 16.253], [-4.328, -16.472, 16.173], [-10.206, -11.496, 18.175], [-7.541, -10.657, 18.175], [-13.597, -9.818, 18.175], [-9.479, -14.014, 18.175], [-6.815, -13.175, 18.175], [-12.87, -12.336, 18.175], [-8.752, -16.531, 18.175], [-6.088, -15.692, 18.175], [-12.144, -14.853, 18.175], [-10.932, -8.979, 18.175], [-5.361, -18.209, 18.175], [-11.417, -17.37, 18.175], [-11.901, -10.657, 20.121], [-9.237, -9.818, 20.121], [-6.572, -8.979, 20.121], [-11.175, -13.175, 20.121], [-8.51, -12.336, 20.121], [-5.846, -11.496, 20.121], [-10.448, -15.692, 20.121], [-7.784, -14.853, 20.121], [-5.119, -14.014, 20.121], [-9.721, -18.209, 20.121], [-7.057, -17.37, 20.121], [-4.392, -16.531, 20.121]]}, "work_of_adhesion_is_capped": "The calculated work to part is larger than the metal's own work of cohesion, so the work of adhesion is the latter. The work to part is the interface's, and a margin of under about 0.1 J/m² doesn't settle which would break first.", "notes_on_the_results": {"warnings": ["The first layer's atoms have moved sideways against one another by 1.0 Å in rms, so that layer has turned or rearranged under the rest of the film, and the results are for that structure. In PET-MAD this placing takes 5.21 J/m² to part, against a median of 5.21 for all 16."]}, "run_times": ["search of a film's placings with PET-MAD (120 atoms): 80 s on 16 vCPUs (Intel Xeon).", "r²SCAN+rVV10 relaxation of a slab, 6 runs (48 to 120 atoms): 50 to 856 s each on 16 vCPUs (AMD EPYC, Intel Xeon)."]}